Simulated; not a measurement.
{"series": "recombinative desorption, as the cover of the other sites changes (reaction: Cl* + H* → HCl(g); crystal: Si₀.₇₅Ge₀.₂₅; face: (001)-2×1; at neighbouring atoms of two dimers in one row (Si–Cl and Si–H))", "what_changes": "the cover of the other sites", "about": "These values are gathered from the members' own records, and the series may have further members that aren't given here. A pair of members is compared in the methods that have both. The methods disagree on it if two put it in opposite orders, each by more than any stated margin, and it's otherwise too close to tell if one is within that margin. Signs are counted likewise. A percentage is null where the mean size is within the margin. Agreement between methods doesn't show that they're right.", "quantities": [{"quantity": "the largest rise on the whole way from the reactants to the products, any desorption included, in eV", "methods_and_checks": [{"for": ["H"], "about": "Plane-wave PAW DFT on slabs in the DFT code, with no zero-point terms. A learned potential proposed the structures, r²SCAN+rVV10 converged them, and any other method is a single point on those. This sort of step missed our check against measurements. Against 6 measured barriers to the desorption of H₂ from Si, Ge and diamond, and of HCl and HBr from Ge, with zero-point terms added and the lowest of our mechanisms for each, r²SCAN+rVV10 was off by 0.33 eV on average (15% of their mean size), and too high in 4. On the same structures the error was 0.34 eV (15%) in HSE06-D3(BJ), 0.43 eV (19%) in rev-vdW-DF2, 0.49 eV (21%) in RPBE. Of 8 differences over 0.3 eV between those cases, r²SCAN+rVV10 had the right sign in 8, and was off by 0.63 eV (39%) on average. Most of the references rest on desorption peaks with an assumed prefactor, and are uncertain by about 15%. The largest misses, on diamond, are each for one mechanism. RPBE has no dispersion term, so can put a state that dispersion binds, as it does a large adsorbed molecule, far too high. The methods' agreement is therefore also counted without it. A value “on a cluster” is a hybrid's on the slab, corrected to the named method on a cluster that is cut from it, and so isn't independent of that hybrid's."}, {"for": ["none"], "about": "Plane-wave PAW DFT on slabs in the DFT code, with no zero-point terms. A learned potential proposed the structures, r²SCAN+rVV10 converged them, and any other method is a single point on those. This sort of step missed our check against measurements. Against 6 measured barriers to the desorption of H₂ from Si, Ge and diamond, and of HCl and HBr from Ge, with zero-point terms added and the lowest of our mechanisms for each, r²SCAN+rVV10 was off by 0.33 eV on average (15% of their mean size), and too high in 4. On the same structures the error was 0.34 eV (15%) in HSE06-D3(BJ), 0.43 eV (19%) in rev-vdW-DF2, 0.49 eV (21%) in RPBE. Of 8 differences over 0.3 eV between those cases, r²SCAN+rVV10 had the right sign in 8, and was off by 0.63 eV (39%) on average. Most of the references rest on desorption peaks with an assumed prefactor, and are uncertain by about 15%. The largest misses, on diamond, are each for one mechanism. RPBE has no dispersion term, so can put a state that dispersion binds, as it does a large adsorbed molecule, far too high. The methods' agreement is therefore also counted without it."}], "members": [{"member": "H", "note": "Its own record lists a doubt. Its saddle is very loose, or another motion's.", "r²SCAN+rVV10": 3.21, "CCSD(T) on a cluster": 3.26, "HSE06-D3(BJ)": 3.18, "rev-vdW-DF2": 3.11, "RPBE": 2.9, "ωB97M-V on a cluster": 3.26}, {"member": "none", "note": "No saddle was found.", "r²SCAN+rVV10": 2.68, "HSE06-D3(BJ)": 2.56, "rev-vdW-DF2": 2.43, "RPBE": 2.09}], "agreement": {"margin": 0.03, "all methods but CCSD(T) on a cluster and RPBE and ωB97M-V on a cluster": {"on_each_member's_sign": {"agree": 2, "disagree": 0}, "on_each_pair's_order": {"agree": 1, "disagree": 0}}, "all methods": {"on_each_member's_sign": {"agree": 2, "disagree": 0}, "on_each_pair's_order": {"agree": 1, "disagree": 0}}, "HSE06-D3(BJ) against r²SCAN+rVV10": {"on_each_member's_sign": {"agree": 2, "disagree": 0}, "on_each_pair's_order": {"agree": 1, "disagree": 0}, "mean_difference": -0.075, "mean_absolute_difference_as_percent_of_the_mean_size": 2.5, "mean_absolute_difference_in_changes_between_members_as_percent_of_their_mean_size": 17.0}, "rev-vdW-DF2 against r²SCAN+rVV10": {"on_each_member's_sign": {"agree": 2, "disagree": 0}, "on_each_pair's_order": {"agree": 1, "disagree": 0}, "mean_difference": -0.175, "mean_absolute_difference_as_percent_of_the_mean_size": 5.9, "mean_absolute_difference_in_changes_between_members_as_percent_of_their_mean_size": 28.3}, "RPBE against r²SCAN+rVV10": {"on_each_member's_sign": {"agree": 2, "disagree": 0}, "on_each_pair's_order": {"agree": 1, "disagree": 0}, "mean_difference": -0.45, "mean_absolute_difference_as_percent_of_the_mean_size": 15.3, "mean_absolute_difference_in_changes_between_members_as_percent_of_their_mean_size": 52.8}}}, {"quantity": "the reaction energy, in eV", "methods_and_checks": [{"for": ["H"], "about": "Plane-wave PAW DFT on slabs in the DFT code, with no zero-point terms. A learned potential proposed the structures, r²SCAN+rVV10 converged them, and any other method is a single point on those. This sort of step missed our check against measurements. Against 6 measured barriers to the desorption of H₂ from Si, Ge and diamond, and of HCl and HBr from Ge, with zero-point terms added and the lowest of our mechanisms for each, r²SCAN+rVV10 was off by 0.33 eV on average (15% of their mean size), and too high in 4. On the same structures the error was 0.34 eV (15%) in HSE06-D3(BJ), 0.43 eV (19%) in rev-vdW-DF2, 0.49 eV (21%) in RPBE. Of 8 differences over 0.3 eV between those cases, r²SCAN+rVV10 had the right sign in 8, and was off by 0.63 eV (39%) on average. Most of the references rest on desorption peaks with an assumed prefactor, and are uncertain by about 15%. The largest misses, on diamond, are each for one mechanism. RPBE has no dispersion term, so can put a state that dispersion binds, as it does a large adsorbed molecule, far too high. The methods' agreement is therefore also counted without it. A value “on a cluster” is a hybrid's on the slab, corrected to the named method on a cluster that is cut from it, and so isn't independent of that hybrid's."}, {"for": ["none"], "about": "Plane-wave PAW DFT on slabs in the DFT code, with no zero-point terms. A learned potential proposed the structures, r²SCAN+rVV10 converged them, and any other method is a single point on those. This sort of step missed our check against measurements. Against 6 measured barriers to the desorption of H₂ from Si, Ge and diamond, and of HCl and HBr from Ge, with zero-point terms added and the lowest of our mechanisms for each, r²SCAN+rVV10 was off by 0.33 eV on average (15% of their mean size), and too high in 4. On the same structures the error was 0.34 eV (15%) in HSE06-D3(BJ), 0.43 eV (19%) in rev-vdW-DF2, 0.49 eV (21%) in RPBE. Of 8 differences over 0.3 eV between those cases, r²SCAN+rVV10 had the right sign in 8, and was off by 0.63 eV (39%) on average. Most of the references rest on desorption peaks with an assumed prefactor, and are uncertain by about 15%. The largest misses, on diamond, are each for one mechanism. RPBE has no dispersion term, so can put a state that dispersion binds, as it does a large adsorbed molecule, far too high. The methods' agreement is therefore also counted without it."}], "members": [{"member": "H", "note": "Its own record lists a doubt.", "r²SCAN+rVV10": 3.19, "HSE06-D3(BJ)": 3.18, "rev-vdW-DF2": 3.11, "RPBE": 2.77}, {"member": "none", "r²SCAN+rVV10": 2.68, "HSE06-D3(BJ)": 2.56, "rev-vdW-DF2": 2.43, "RPBE": 2.09}], "agreement": {"margin": 0.03, "all methods but RPBE": {"on_each_member's_sign": {"agree": 2, "disagree": 0}, "on_each_pair's_order": {"agree": 1, "disagree": 0}}, "all methods": {"on_each_member's_sign": {"agree": 2, "disagree": 0}, "on_each_pair's_order": {"agree": 1, "disagree": 0}}, "HSE06-D3(BJ) against r²SCAN+rVV10": {"on_each_member's_sign": {"agree": 2, "disagree": 0}, "on_each_pair's_order": {"agree": 1, "disagree": 0}, "mean_difference": -0.065, "mean_absolute_difference_as_percent_of_the_mean_size": 2.2, "mean_absolute_difference_in_changes_between_members_as_percent_of_their_mean_size": 21.6}, "rev-vdW-DF2 against r²SCAN+rVV10": {"on_each_member's_sign": {"agree": 2, "disagree": 0}, "on_each_pair's_order": {"agree": 1, "disagree": 0}, "mean_difference": -0.165, "mean_absolute_difference_as_percent_of_the_mean_size": 5.6, "mean_absolute_difference_in_changes_between_members_as_percent_of_their_mean_size": 33.3}, "RPBE against r²SCAN+rVV10": {"on_each_member's_sign": {"agree": 2, "disagree": 0}, "on_each_pair's_order": {"agree": 1, "disagree": 0}, "mean_difference": -0.505, "mean_absolute_difference_as_percent_of_the_mean_size": 17.2, "mean_absolute_difference_in_changes_between_members_as_percent_of_their_mean_size": 33.3}}}]}